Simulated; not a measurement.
{"formula": "CdS2", "space_group": "Pa-3", "property": "point defect", "of": {"defect": "O on S's site"}, "method": {"name": "r²SCAN supercell at one k-point, searched from several starting structures in PBEsol, corrected for its size, and set against HSE06's band edges", "program": "VASP 6.6.1, with our DFT code for the band edges and the permittivity, and pydefect 0.10.1 for the correction"}, "notes": ["An electron that might trap itself beside it wasn't sought. Only the nearest neighbours are listed, so longer bonds may be left out.", "The remaining notes are on the crystal's structure and ground state.", "The gap in r²SCAN is typically 20 to 30% too narrow, by our tests."], "caution": "Some of these results are doubtful; see the notes after them.", "structure": {"cell": {"a": 6.346}, "sites": [["Cd", "4a", 0, 0, 0], ["S", "8c", 0.4054, 0.4054, 0.4054]], "relaxed_in": "r²SCAN", "starting_structure": "a calculated one from the Materials Project"}, "values": {"host_band_gap_eV": 2.2, "stable_charges": [0, -2], "further_charges_may_be_stable": true, "transition_levels": [{"charges": "0/-2", "above_valence_band_eV": 1.14, "below_conduction_band_eV": 1.06}], "formation_energy_with_fermi_level_at_valence_band_top_eV": {"0": 1.5, "-2": 3.78}, "formation_energy_with_fermi_level_in_mid_gap_eV": 1.5, "growth_for_these_energies": {"favours_the_defect": "most", "chemical_potentials_from_elements_at_0_K_eV": {"O": -1.9, "S": 0.0}, "in_equilibrium_with": ["the phases into which the crystal would decompose, in its place", "elemental S", "solid CdS from the Materials Project", "solid CdSO₄ from the Materials Project"]}}, "ground_state": {"method": "r²SCAN", "program": "our DFT code", "energy_above_hull_meV_per_atom": 51, "magnetic_order": "none"}, "notes_on_the_results": {"notes": ["Charges from +2 to −2 were calculated, in a supercell of 48 atoms whose images lie 11.0 Å apart. There, at one mean-value k-point, away from Γ, VASP relaxed 19 defect structures with PBEsol, and then, with r²SCAN, the best at each charge that the defect held. A relaxation stops, often at its first step in the second functional, once it is predicted to gain under 4 meV more in the first or 8 meV in the second, and that gain is counted. One that runs out of steps may have up to 50 meV left. The size correction (after Kumagai and Oba) uses a static permittivity of 13.0.", "Aligned by the mean electrostatic potential, HSE06's valence-band top lies 0.39 eV below r²SCAN's, and its conduction-band bottom 0.21 eV above r²SCAN's, whose gap is 1.60 eV with the supercell's settings. Unless it is said below, a deep level stays put while those edges move, so its depth changes by that edge's shift.", "The level (0/−2) is where those two charges cross, but the charge −1 may be stable between them, since its hole might trap itself in so polar a crystal, and no distortion that would trap it was calculated. The charge of 0 may not be stable at all, since the state at a charge of −1 may lie lower.", "At a charge of 0, it has 1 S at 1.66 Å, where S had 1 S at 2.08 Å, and lies 0.3 Å off the site. At a charge of −2, it has 3 Cd at 2.15 Å, where S had 1 S at 2.08 Å (of which 1 S is now 3.10 Å away), and lies 0.9 Å off the site.", "These energies put the crystal 51 meV per atom above its competing phases of other formulas, so it is taken as level with them, which narrows the chemical potentials' range or fixes them.", "These further numbers aren't settled. A state at a charge of −1 isn't counted, since a carrier might trap itself more deeply. If it is counted, then by r²SCAN's own states, at 0, −1 and −2, the metastable (−1/−2) lies 0.14 eV above the valence-band top. A carrier in a wide orbital is counted from its band edge there, and moves with it from r²SCAN to HSE06. The energy of so spread an electron depends on the cell. At its one k-point, the perfect crystal's lowest empty level lies 0.23 eV above the conduction-band bottom.", "O₂ is taken as no richer than at 1000 K and 1 bar, and all else is at 0 K. With the Fermi level less than 0.31 eV below the conduction-band bottom its energy is below zero, so it would form until it had pushed the Fermi level back. No growth is in equilibrium with so unstable a crystal. Its own atoms' chemical potentials are on average 0.05 eV higher than those that are used, and one element's may be many times that, which would shift the formation energies, but not the levels."], "on_the_method": {"known_error": "This sort of defect wasn't checked systematically, but donors' levels deeper than 0.1 eV were 0.4 eV from measured ones on average, and anion vacancies' 0.6 eV; formation energies were 0.5 eV off for Schottky and Frenkel pairs, nearly all in halides, and a like calculation of neutral oxygen vacancies was 0.8 eV off."}}, "run_times": {"this_property": ["Our DFT code, r²SCAN single point (12 atoms, 54 k-points): 6 s on 4 vCPUs (Intel Xeon).", "Our DFT code, HSE06 single point with band energies (12 atoms, 54 k-points, bands at 2 k-points): 40 s on 16 vCPUs (AMD EPYC).", "Our DFT code, r²SCAN single point with band energies (12 atoms, 5×5×5 k-mesh, bands at 4 k-points): 6 s on 4 vCPUs (AMD EPYC).", "Our DFT code, r²SCAN DFPT Γ-point phonons, permittivity and Born charges with their ground state (12 atoms, 54 k-points, further k-points of its own for the field's response): 17 s on 16 vCPUs (AMD EPYC).", "pydefect, finite-size charge corrections, 16 runs: 2 to 3 s each on 4 vCPUs (AMD EPYC), summing to 35 s.", "Its runs, timed or not, include those on the perfect crystal, and any on an element, but not those behind its hull of competing phases."]}}